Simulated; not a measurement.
{"formula": "Li6Zr6HCl18", "space_group": "P1", "property": "band gap", "method": {"name": "HSE06, without phonons or spin–orbit coupling", "program": "dft", "known_error": "We have no test on such magnets, and in our tests on 44 magnetic insulators of 3d metals HSE06 missed the measured gap by 0.7 eV on average."}, "notes": ["The least direct gap is taken within one spin.", "HSE06's band edges were sought on its k-mesh, at points where the ground state's bands lie at or near their edges, and where its own levels pointed to a narrower gap. So a place that symmetry doesn't fix is usually taken from those bands, and is only rough.", "Coordinates of k are in the reciprocal axes of the conventional cell.", "The remaining notes are on the crystal's structure and ground state.", "r²SCAN can choose the wrong magnetic order, or give one to a crystal that really has none."], "structure": {"cell": {"a": 8.899, "b": 9.686, "c": 9.702, "alpha": 110.86, "beta": 107.85, "gamma": 107.77}, "sites": [["Li", "1a", 0, 0, 0], ["Li", "1a", 0.0671, 0.5179, 0.693], ["Li", "1a", 0.2531, 0.372, 0.4439], ["Li", "1a", 0.3321, 0.8987, 0.1466], ["Li", "1a", 0.4472, 0.822, 0.5247], ["Li", "1a", 0.8816, 0.0698, 0.626], ["Zr", "1a", 0.4097, 0.3533, 0.8415], ["Zr", "1a", 0.504, 0.3111, 0.1606], ["Zr", "1a", 0.641, 0.6765, 0.2137], ["Zr", "1a", 0.688, 0.2208, 0.9347], ["Zr", "1a", 0.8284, 0.5843, 0.9829], ["Zr", "1a", 0.9142, 0.5366, 0.2982], ["H", "1a", 0.6702, 0.4378, 0.0778], ["Cl", "1a", 0.0349, 0.7494, 0.8838], ["Cl", "1a", 0.1045, 0.2546, 0.5785], ["Cl", "1a", 0.136, 0.7068, 0.2302], ["Cl", "1a", 0.1928, 0.1841, 0.9122], ["Cl", "1a", 0.2226, 0.635, 0.5644], ["Cl", "1a", 0.2945, 0.1443, 0.2615], ["Cl", "1a", 0.3541, 0.6056, 0.9695], ["Cl", "1a", 0.4063, 0.0852, 0.6575], ["Cl", "1a", 0.4552, 0.5494, 0.3347], ["Cl", "1a", 0.5064, 0.0332, 0.0178], ["Cl", "1a", 0.5617, 0.5028, 0.7143], ["Cl", "1a", 0.5986, 0.9395, 0.3773], ["Cl", "1a", 0.7314, 0.9541, 0.7703], ["Cl", "1a", 0.7666, 0.3929, 0.4319], ["Cl", "1a", 0.8192, 0.8592, 0.1245], ["Cl", "1a", 0.8765, 0.3454, 0.8122], ["Cl", "1a", 0.9206, 0.8065, 0.4879], ["Cl", "1a", 0.9765, 0.2883, 0.1739]], "relaxed_in": "r²SCAN", "starting_structure": "a calculated one from the Materials Project"}, "values": {"band_gap_eV": 1.02, "gap_type": "indirect", "valence_top_at": "zone-boundary point k = (0, 0.5, 0)", "conduction_bottom_at": "zone-boundary point k = (0.5, −0.5, 0)", "least_direct_gap_eV": 1.06, "least_direct_gap_at": "near k = (0.33, −0.5, 0.1)", "sizes_of_the_largest_moments_within_atomic_spheres_μB": {"Zr": 0.16}}, "ground_state": {"method": "r²SCAN", "program": "dft", "energy_above_hull_meV_per_atom": 8, "band_gap_eV": 0.46, "magnetic_order": "ferromagnetic", "kind_of_order_is_decided_in_this_method": false}, "notes_on_the_results": {"notes": ["Both edges belong to the minority spin.", "The remaining notes are on the crystal's structure and ground state.", "The crystal's relaxation began in space group R-3 with 31 atoms in the primitive cell, and didn't keep that symmetry."]}, "run_times": {"this_property": ["HSE06 single point with band energies (31 atoms, 18 k-points, bands at 7 k-points, spin-polarised): 6.0 min on 32 vCPUs (AMD EPYC)."]}}